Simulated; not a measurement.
{"formula": "Sr6RhAu2", "space_group": "P2_1/c", "property": "Mössbauer parameters", "of": {"nucleus": "197Au"}, "method": {"name": "r²SCAN", "program": "dft", "known_error": "Those of linear gold(I) were 11 to 38% too small, and those of square-planar gold(III) up to 1.9 mm/s off, most of all where the measured one is near zero."}, "notes": ["Spin–orbit coupling is left out, which can move the gradients at and beside Au. In our tests it moved some heavy elements' by next to nothing, and Bi's in Bi₂Se₃ by over half.", "Where the asymmetry is near 1, the signs and Vzz's axis say little.", "The line was fitted to shifts from −1.47 to +2.45 mm/s, so one outside that range may be further off."], "structure": {"cell": {"a": 7.445, "b": 8.189, "c": 13.018, "beta": 122.86}, "sites": [["Sr", "4e", 0.0897, 0.0474, 0.2437], ["Sr", "4e", 0.2357, 0.6888, 0.0719], ["Sr", "4e", 0.3871, 0.1701, 0.0656], ["Rh", "2a", 0, 0, 0], ["Au", "4e", 0.3032, 0.1143, 0.753]], "relaxed_in": "r²SCAN", "starting_structure": "a calculated one from the Alexandria database"}, "values": {"sites": {"Au": {"isomer_shift_mm_per_s": null, "quadrupole_splitting_mm_per_s": 1.0, "Vzz_1e21_V_per_m2": 8.38, "asymmetry": 0.91, "Vzz_axis": "at 15° to its shortest bond (to Sr)"}}}, "ground_state": {"method": "r²SCAN", "program": "dft", "energy_above_hull_meV_per_atom": 10, "magnetic_order": "none"}, "notes_on_the_results": {"notes": ["The parameters are for atoms at rest. Velocities are for the γ ray of 77.3 keV. The splitting has the sign of eQVzz, for the ground level's tabulated quadrupole moment Q of +547 mb (Stone, IAEA, INDC(NDS)-0833, 2021).", "At Au the isomer shift comes out as +7.21 mm/s.", "By Löwdin's projections in the DFT code, Au's d orbitals hold 9.72 electrons, and dxy + dx²−y² − (dxz + dyz)/2 − dz² is +0.01, with z along the axis of Vzz. These counts move charge from anions to cations, so they compare only between sites with like neighbours, and to about 0.03 electron. A positive imbalance makes Vzz more positive, but uneven p orbitals, which aren't counted, often outweigh it.", "The isomer shift is against a source in Pt, from the density at the nucleus by a straight line that is fitted to the measured shifts of 12 sites. It misses those by nearly a fifth of their range, so the shift isn't given as a value."]}, "run_times": {"this_property": ["r²SCAN single point with electric field gradients (18 atoms, 280 k-points): 3.5 min on 16 vCPUs (Intel Xeon).", "r²SCAN single point with electric field gradients on a coarser k-mesh as a check (18 atoms, 140 k-points): 91 s on 4 vCPUs (Intel Xeon).", "r²SCAN single point (18 atoms, 140 k-points): 54 s on 16 vCPUs (Intel Xeon).", "Together these used 77 vCPU-minutes."]}}